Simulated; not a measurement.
{"formula": "Ge4Te9", "space_group": "Pca2_1", "property": "electric field gradients and quadrupole couplings", "method": {"name": "r²SCAN+rVV10", "program": "dft", "known_error": "In our tests on 74 crystals, 83 quadrupole couplings of various elements lay typically 10% from the measured ones, and within 25% four times in five, though small ones can be far off."}, "notes": ["The gradients are for atoms at rest. Vzz is the tensor's principal value of largest size. A coupling is the size of eQVzz/h, for the isotope's tabulated quadrupole moment Q (Stone, IAEA, INDC(NDS)-0833, 2021). A site's number counts its element's sites in the structure's order.", "Spin–orbit coupling is left out, which can move the gradients at and beside Te. In our tests it moved some heavy elements' by next to nothing, and Bi's in Bi₂Se₃ by over half.", "The remaining notes are on the crystal's structure and ground state.", "Without spin–orbit coupling, a narrow gap in r²SCAN+rVV10 of a compound of Sb, Te, Hg or Tl can be too wide as well as too narrow."], "caution": "Some of these results are doubtful; see the notes after them.", "values": {"sites": {"Ge1": {"Vzz_1e21_V_per_m2": -0.96, "asymmetry": 0.41, "Vzz_axis": "towards a neighbouring Te", "isotope": "73Ge", "quadrupole_coupling_size_MHz": 4.54, "highest_NQR_line_MHz": 0.746}, "Ge2": {"Vzz_1e21_V_per_m2": -0.97, "asymmetry": 0.14, "Vzz_axis": "at 36° to its shortest bond (to Te)", "isotope": "73Ge", "quadrupole_coupling_size_MHz": 4.6, "highest_NQR_line_MHz": 0.766}, "Ge3": {"Vzz_1e21_V_per_m2": -1.27, "asymmetry": 0.82, "Vzz_axis": "at 55° to its shortest bond (to Te)", "isotope": "73Ge", "quadrupole_coupling_size_MHz": 6.02, "highest_NQR_line_MHz": 0.947}, "Ge4": {"Vzz_1e21_V_per_m2": 2.92, "asymmetry": 0.51, "Vzz_axis": "at 77° to its shortest bond (to Te)", "isotope": "73Ge", "quadrupole_coupling_size_MHz": 13.8, "highest_NQR_line_MHz": 2.26}, "Te1": {"Vzz_1e21_V_per_m2": -77.8, "asymmetry": 0.32}, "Te2": {"Vzz_1e21_V_per_m2": -68.2, "asymmetry": 0.26}, "Te3": {"Vzz_1e21_V_per_m2": -66.5, "asymmetry": 0.27}, "Te4": {"Vzz_1e21_V_per_m2": -71.3, "asymmetry": 0.28}, "Te5": {"Vzz_1e21_V_per_m2": -68.7, "asymmetry": 0.28}, "Te6": {"Vzz_1e21_V_per_m2": -70.3, "asymmetry": 0.33}, "Te7": {"Vzz_1e21_V_per_m2": -52.4, "asymmetry": 0.46}, "Te8": {"Vzz_1e21_V_per_m2": -61.9, "asymmetry": 0.3}, "Te9": {"Vzz_1e21_V_per_m2": -64.8, "asymmetry": 0.29}}}, "structure": {"cell": {"a": 19.344, "b": 7.645, "c": 12.59}, "sites": [["Ge", "4a", 0.0433, 0.1729, -0.0039], ["Ge", "4a", 0.1449, 0.6831, 0.5], ["Ge", "4a", 0.1677, 0.809, 0.0788], ["Ge", "4a", 0.2274, 0.3057, 0.0571], ["Te", "4a", 0.012, 0.3354, 0.1727], ["Te", "4a", 0.041, 0.8341, 0.0175], ["Te", "4a", 0.0531, 0.7675, 0.3571], ["Te", "4a", 0.1121, 0.8465, 0.674], ["Te", "4a", 0.1485, 0.2935, 0.8908], ["Te", "4a", 0.1413, 0.3435, 0.5265], ["Te", "4a", 0.1751, 0.5269, 0.1933], ["Te", "4a", 0.2165, 0.0565, 0.1977], ["Te", "4a", 0.2396, 0.7687, 0.9091]], "relaxed_in": "r²SCAN+rVV10", "starting_structure": "a guess, made by putting other elements into another crystal's structure, and relaxing or resizing it with learned potentials"}, "ground_state": {"method": "r²SCAN+rVV10", "program": "dft", "energy_above_hull_meV_per_atom": 24, "magnetic_order": "none"}, "notes_on_the_results": {"notes": ["By Löwdin's projections, Ge2's p orbital along the axis of Vzz holds 0.82 electrons, and the two across it 0.83 each on average; Ge3's p orbital along the axis of Vzz holds 0.85 electrons, and the two across it 0.83 each on average; Ge4's p orbital along the axis of Vzz holds 0.81 electrons, and the two across it 0.84 each on average. These counts move charge from anions to cations, so they compare only between sites with like neighbours, and to about 0.03 electron. In our tests an imbalance of under 0.2 electron followed the gradient poorly.", "Where the asymmetry is near 1, Vzz's sign and axis say little."]}, "run_times": {"this_property": ["r²SCAN+rVV10 single point with electric field gradients (52 atoms, 24 k-points): 3.8 min on 16 vCPUs (Intel Xeon).", "r²SCAN+rVV10 single point (52 atoms, 24 k-points): 3.5 min on 16 vCPUs (AMD EPYC).", "Together these used 1.9 vCPU-hours."]}}